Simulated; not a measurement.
{"formula": "C15H13ClN2O2S", "space_group": "P-1", "property": "point defect", "of": {"defect": "F on O's site", "site": ["O", "2i", 0.4256, 0.4325, 0.1096]}, "method": {"name": "HSE06 supercell at one k-point, with the atoms held where r²SCAN+rVV10 left them after a search in PBEsol, and corrected for its size", "program": "VASP 6.6.1, with our DFT code for the band gap and the permittivities, and pydefect 0.10.1 for the correction"}, "notes": ["Charges from +1 to −1 were calculated, in a supercell of 136 atoms whose images lie 11.3 Å apart. There, at one mean-value k-point, away from Γ, VASP relaxed eleven defect structures with PBEsol, and then, with r²SCAN+rVV10, the best at each charge that the defect held. A relaxation stops, often at its first step in the second functional, once it is predicted to gain under 4 meV more in the first or 8 meV in the second, and that gain is counted. One that runs out of steps may have up to 50 meV left. The size correction (after Kumagai and Oba) uses a static permittivity of 2.9 to 4.2 by axis. Of two sites it is on the one that is lowest at a charge of +1, by 1.51 eV in PBEsol. Its other charges were started only there, and on another site its levels may differ.", "Only the nearest neighbours are listed, so longer bonds may be left out.", "The remaining notes are on the crystal's structure and ground state.", "In a crystal of molecules, the gap in r²SCAN+rVV10 was typically 35 to 45% narrower than by G₀W₀ in our tests."], "caution": "Some of these results are doubtful; see the notes after them.", "values": {"host_band_gap_eV": 3.06, "stable_charges": [1, 0], "transition_levels": [{"charges": "+1/0", "above_valence_band_eV": 0.99, "below_conduction_band_eV": 2.07}]}, "structure": {"cell": {"a": 6.081, "b": 9.97, "c": 11.435, "alpha": 93.91, "beta": 93.88, "gamma": 93.91}, "sites": [["C", "2i", 0.0003, 0.3663, 0.3024], ["C", "2i", 0.001, 0.6531, 0.095], ["C", "2i", 0.0222, 0.7863, 0.2815], ["C", "2i", 0.0585, 0.8861, 0.8179], ["C", "2i", 0.0874, 0.3122, 0.7986], ["C", "2i", 0.1236, 0.2, 0.1644], ["C", "2i", 0.1565, 0.3284, 0.2242], ["C", "2i", 0.1807, 0.7197, 0.6788], ["C", "2i", 0.2041, 0.7128, 0.0706], ["C", "2i", 0.2104, 0.8461, 0.7394], ["C", "2i", 0.2246, 0.8461, 0.2544], ["C", "2i", 0.2447, 0.9888, 0.4296], ["C", "2i", 0.318, 0.8081, 0.1502], ["C", "2i", 0.3467, 0.4242, 0.205], ["C", "2i", 0.3877, 0.405, 0.6821], ["H", "2i", 0.0198, 0.4657, 0.3484], ["H", "2i", 0.0503, 0.1862, 0.6378], ["H", "2i", 0.0921, 0.419, 0.9679], ["H", "2i", 0.0786, 0.9844, 0.8653], ["H", "2i", 0.0845, 0.0281, 0.4081], ["H", "2i", 0.2246, 0.9068, 0.4879], ["H", "2i", 0.2762, 0.6839, -0.0108], ["H", "2i", 0.2967, 0.6883, 0.6161], ["H", "2i", 0.3515, 0.9145, 0.7258], ["H", "2i", 0.3561, 0.0698, 0.4729], ["H", "2i", 0.3705, 0.4806, 0.3828], ["H", "2i", 0.3649, 0.4378, 0.8533], ["H", "2i", 0.4776, 0.8549, 0.1334], ["O", "2i", 0.3418, 0.9443, 0.3256], ["O", "2i", 0.4256, 0.4325, 0.1096], ["N", "2i", 0.2894, 0.3823, 0.7807], ["N", "2i", 0.4265, 0.5045, 0.304], ["S", "2i", 0.3069, 0.341, 0.5452], ["Cl", "2i", 0.3107, 0.1398, 0.0699]], "relaxed_in": "r²SCAN+rVV10", "starting_structure": "a measured one from the Crystallography Open Database"}, "ground_state": {"method": "r²SCAN+rVV10", "program": "our DFT code", "energy_above_hull_meV_per_atom": 250, "magnetic_order": "none"}, "notes_on_the_results": {"notes": ["VASP then ran HSE06 on three of the defect's structures and on the perfect cell, with the atoms held. Those are the states that were stable in r²SCAN or might become so, and the hybrid hasn't tested any other charge. The valence-band top is the perfect cell's highest level, moved by r²SCAN's step from its k-point to the true top, and the gap of 3.1 eV is HSE06's by our DFT code.", "As the Fermi level rises through the gap, the defect's charge goes from +1 to 0. (+1/0) lies 0.99 eV above the valence-band top and 2.07 eV below the conduction-band bottom. No negative state was found to be stable in the gap (though the crossing (0/−1) lies only 0.09 eV inside the conduction band).", "Counting from the valence-band top, the study from r²SCAN+rVV10's energies, in the same gap, has (+1/0) at 0.95 eV; (0/−1) at 3.01 eV.", "At a charge of +1, it has 1 C at 1.33 Å, where O had 1 C at 1.23 Å. At a charge of 0, with one unpaired electron and 32% of the atoms' spin on one C, it has 1 C at 1.36 Å, where O had 1 C at 1.23 Å, and lies 0.3 Å off the site.", "HSE06 often makes so wide a gap too narrow, by a few tenths of an eV or, in the widest, by over 2 eV, so levels may lie further from one edge or both than is given, and one just inside the true gap may be missed."], "on_the_method": {"known_error": "Twenty donors' levels were 0.13 eV from measured ones on average, but the eight deeper than 0.1 eV were 0.3 off and the worst 1.2."}}, "run_times": {"this_property": ["Our DFT code, r²SCAN single point, 2 runs (68 atoms): 10 s (16 k-points) and 32 s (60 k-points) on 16 vCPUs (Intel Xeon).", "Our DFT code, r²SCAN single point with band energies, 3 runs (68 atoms): from 11 s (32 k-points, bands at 4 k-points) to 22 s (16 k-points, bands at 86 k-points) on 16 vCPUs (AMD EPYC), summing to 47 s.", "Our DFT code, HSE06 single point with band energies (68 atoms, 16 k-points, bands at 1 k-point): 6.8 min on 32 vCPUs (Intel Xeon).", "Our DFT code, r²SCAN DFPT Γ-point phonons, permittivity and Born charges with their ground state (68 atoms, 24 k-points, further k-points of its own for the field's response): 5.5 min on 16 vCPUs (Intel Xeon).", "pydefect, finite-size charge corrections, 12 runs: 2 to 4 s each on 4 vCPUs, summing to 33 s.", "Its runs, timed or not, include those on the perfect crystal, and the semilocal search for the defect's structures."]}}